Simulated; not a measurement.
{"formula": "EuTiO3", "space_group": "Pm-3m", "property": "the band gap in the modified Becke–Johnson potential, a semilocal stand-in for a hybrid", "method": {"name": "the mBJ potential, starting from the crystal as relaxed in r²SCAN", "program": "VASP 6.6.1", "run_in": "mBJ", "in_general": "Tran and Blaha's potential (2009) is made for gaps. It is self-consistent on the ground state's structure and magnetic order, without spin–orbit coupling. In our tests against measured gaps, it erred by 0.2 eV without bias for 29 common s–p semiconductors, where r²SCAN was 0.55 too low. mBJ averaged 0.7 too low for wide-gap insulators, 0.4 for empty d shells and 1.3 for copper(I). Open d shells can be far off. VASP gives the potential and its levels, and our own scripts find the band edges.", "caveats": ["In an insulator, potentials of this kind put the f levels of Eu too near the Fermi level. So a real gap that involves them usually comes out too small, and is often missing where the shell holds electrons. With a partly filled shell mBJ's gap can also depend on the program. In our four tests, VASP and an all-electron code differed by 0.2 eV with Gd, and by 0.6 to 1.2 with Eu or Np, in both directions.", "The ground state's runs didn't search the filling of the open d or f shell, so a state of lower energy, perhaps with a gap, may have been missed.", "The authors of mBJ fitted its two parameters to the measured band gaps of 23 solids, and this crystal may have been among them."]}, "notes": ["In an insulator, potentials of this kind put the f levels of Eu too near the Fermi level. So a real gap that involves them usually comes out too small, and is often missing where the shell holds electrons. With a partly filled shell mBJ's gap can also depend on the program. In our four tests, VASP and an all-electron code differed by 0.2 eV with Gd, and by 0.6 to 1.2 with Eu or Np, in both directions."], "values": {"band_gap_in_mBJ_in_eV": 0, "excess_of_the_least_direct_gap_over_the_band_gap_in_mBJ_in_eV": null}, "structure": {"cell": {"a": 3.899}, "sites": [["Eu", "1a", 0, 0, 0], ["Ti", "1b", 0.5, 0.5, 0.5], ["O", "3c", 0, 0.5, 0.5]], "relaxed_in": "r²SCAN", "starting_structure": "a measured one from the Crystallography Open Database"}, "notes_on_the_results": {"notes": ["Band gap in mBJ, by VASP, on the structure and in the magnetic order that r²SCAN gave: none, as the valence and conduction bands overlap, by at least 0.24 eV. It keeps the ground state's symmetry and order of moments, so a gapped state with the orbitals or the charges ordered otherwise would be missed.", "The potential's strength c, which follows from the cell's mean of |∇ρ|/ρ, is 1.40. Becke and Johnson's own potential has c = 1.", "Band gap in r²SCAN itself, by our DFT code in the ground state: none, as the valence and conduction bands overlap, by at least 0.05 eV.", "Moments within atomic spheres in mBJ: Eu 6.55 μB (r²SCAN has 6.68)."]}, "run_times": {"this_calculation": ["VASP, mBJ ground state and band-edge search, including its r²SCAN start (10 atoms, 6×6×6 k-mesh, spin-polarised): 33 min on 16 vCPUs (AMD EPYC)."]}}